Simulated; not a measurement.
{"formula": "C16H19ClO2S", "space_group": "P-1", "property": "effective masses", "method": {"name": "r²SCAN+rVV10 without spin–orbit coupling or phonons, as the bare bands' conductivity masses, averaged over each edge's carriers at 300 K", "program": "The DFT code and BoltzTraP2 26.3.1"}, "notes": ["A carrier's mass is the harmonic mean over directions.", "The distance to the next band is the least at one k-point, among the states within 0.1 eV of the edge.", "A density-of-states mass gives the effective density of states at 300 K, and can lie under the conductivity mass where a band isn't parabolic.", "Values are capped at 50 mₑ. A heavier mass is only rough, and the interpolation's noise can make it far too light.", "Coordinates of k are in the reciprocal axes of the conventional cell.", "The remaining notes are on the crystal's structure and ground state.", "In a crystal of molecules, the gap in r²SCAN+rVV10 was typically 35 to 45% narrower than by G₀W₀ in our tests."], "caution": "Some of these results are doubtful; see the notes after them.", "structure": {"cell": {"a": 5.741, "b": 11.396, "c": 12.201, "alpha": 68.21, "beta": 77.19, "gamma": 83.37}, "sites": [["C", "2i", 0.0044, 0.3381, 0.3406], ["C", "2i", 0.0702, 0.6457, 0.0079], ["C", "2i", 0.0752, 0.1888, 0.7661], ["C", "2i", 0.0962, 0.4484, 0.3372], ["C", "2i", 0.1228, 0.2645, 0.2757], ["C", "2i", 0.171, 0.2143, 0.6329], ["C", "2i", 0.2145, 0.0915, 0.6073], ["C", "2i", 0.2448, 0.0992, 0.8428], ["C", "2i", 0.2835, 0.9764, 0.8172], ["C", "2i", 0.2994, 0.6509, 0.9238], ["C", "2i", 0.3164, 0.4914, 0.2652], ["C", "2i", 0.3431, 0.307, 0.2023], ["C", "2i", 0.3814, 0.999, 0.6846], ["C", "2i", 0.4299, 0.4186, 0.1983], ["C", "2i", 0.4285, 0.606, 0.2594], ["C", "2i", 0.4758, 0.7364, 0.8776], ["H", "2i", -0.0049, 0.5002, 0.3921], ["H", "2i", 0.0801, 0.3425, 0.0372], ["H", "2i", 0.0564, 0.7219, 0.0429], ["H", "2i", 0.0494, 0.1787, 0.2814], ["H", "2i", 0.053, 0.5553, 0.0829], ["H", "2i", 0.0423, 0.0477, 0.6269], ["H", "2i", 0.0999, 0.8538, 0.2066], ["H", "2i", 0.0467, 0.2771, 0.579], ["H", "2i", 0.05, 0.278, 0.7825], ["H", "2i", 0.1152, 0.9266, 0.8482], ["H", "2i", 0.1759, 0.0797, 0.9388], ["H", "2i", 0.2898, 0.1104, 0.512], ["H", "2i", 0.3262, 0.6453, 0.3252], ["H", "2i", 0.3389, 0.2639, 0.6055], ["H", "2i", 0.4017, 0.9098, 0.6685], ["H", "2i", 0.3895, 0.4175, 0.7237], ["H", "2i", 0.4182, 0.1426, 0.8205], ["H", "2i", 0.4413, 0.6794, 0.1699], ["H", "2i", 0.4406, 0.9617, 0.3404], ["O", "2i", 0.2744, 0.0804, 0.1312], ["O", "2i", 0.3533, 0.5558, 0.8781], ["S", "2i", 0.4772, 0.8714, 0.9162], ["Cl", "2i", 0.2717, 0.71, 0.5668]], "relaxed_in": "r²SCAN+rVV10", "starting_structure": "a measured one from the Crystallography Open Database"}, "values": {"electron_mass_mₑ": 2.6, "electron_masses_by_direction_mₑ": {"along a": 0.92, "at 11° from [01−1]": 18, "at 9° from [1−1−1]": "over 50"}, "electron_density_of_states_mass_mₑ": 3.6, "effective_density_of_conduction_states_at_300_K_per_cm3": 1.7e+20, "conduction_bottom_at": "zone-boundary point k = (0.5, 0, 0.5)", "distance_to_the_next_conduction_band_eV": 0.11, "hole_mass_mₑ": 11, "hole_masses_by_direction_mₑ": {"at 7° from c": 6.6, "at 10° from the normal to the ac plane": 13, "at 5° from the normal to the bc plane": 28}, "hole_density_of_states_mass_mₑ": 10, "effective_density_of_valence_states_at_300_K_per_cm3": 8e+20, "valence_top_at": "zone-boundary point k = (0.5, 0, 0)", "distance_to_the_next_valence_band_eV": 0.0}, "ground_state": {"method": "r²SCAN+rVV10", "program": "dft", "energy_above_hull_meV_per_atom": 162, "magnetic_order": "none"}, "notes_on_the_results": {"notes": ["Electrons, whose edge lies at the zone-boundary point k = (0.5, 0, 0.5): 0.92 mₑ along a, 18.3 at 11° from [01−1] and 68 at 9° from [1−1−1], with a harmonic mean of 2.60. Their density-of-states mass, with all bands and valleys, is 3.65 mₑ. At the edge's own wavevector, the next band lies 0.17 eV higher. Among the states within 0.1 eV of the edge, that vertical distance falls to about 0.11 eV."], "on_the_method": {"known_error": "We have no test on crystals of molecules or on bands as narrow as its holes', whose masses depend strongly on the functional, and whose real carriers often hop as small polarons."}}, "run_times": {"this_property": ["r²SCAN+rVV10 single point with band energies, 6 runs (78 atoms, 16 k-points): from 13 s (bands at 1 k-point) to 2.5 min (bands at 320 k-points) on 16 vCPUs (Intel Xeon), summing to 7.6 min.", "BoltzTraP2, band interpolation and Boltzmann transport (78 atoms, 6 bands, 559 irreducible k-points): 5 s on 4 vCPUs (AMD EPYC).", "Together these used 2.0 vCPU-hours."]}}